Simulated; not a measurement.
{"formula": "C14H10ClN3S2", "space_group": "P2_1", "property": "refractive index and optical absorption", "method": {"name": "r²SCAN+rVV10 by independent particles, moved to HSE06's gap, without excitons, local fields, phonons or spin–orbit coupling", "program": "dft", "known_error": "In our tests on three crystals of molecules or rare-gas atoms the refractive index was 6 to 9% too high, partly because their relaxed cells are denser than the measured ones."}, "notes": ["Local fields, which are strong in a molecule or a molecular ion, would lower the index most along its bonds, and can halve the birefringence.", "The onsets rest on HSE06's gap, which is too narrow in such crystals, and leave out excitons, which lower a real edge and so take back much of that error, or reverse it. In our two tests, that gap lay 0.3 and 0.4 eV above the measured edge of absorption.", "Coordinates of k are in the reciprocal axes of the conventional cell.", "The remaining notes are on the crystal's structure and ground state.", "In a crystal of molecules, the gap in r²SCAN+rVV10 was typically 35 to 45% narrower than by G₀W₀ in our tests."], "structure": {"cell": {"a": 5.589, "b": 9.035, "c": 13.272, "beta": 95.84}, "sites": [["C", "2a", -0.0082, 0, 0.0274], ["C", "2a", 0.0665, 0.5189, 0.0759], ["C", "2a", 0.0502, 0.8811, 0.2433], ["C", "2a", 0.0692, 0.9505, 0.8554], ["C", "2a", 0.1854, 0.9118, 0.0651], ["C", "2a", 0.2542, 0.8961, 0.1768], ["C", "2a", 0.2647, 0.8639, 0.8908], ["C", "2a", 0.2708, 0.6948, 0.6029], ["C", "2a", 0.3152, 0.1619, 0.5688], ["C", "2a", 0.3215, 0.8458, -0.0056], ["C", "2a", 0.3614, 0.5221, 0.398], ["C", "2a", 0.3946, 0.0316, 0.3483], ["C", "2a", 0.4607, 0.6036, 0.578], ["C", "2a", 0.4705, 0.5496, 0.3122], ["H", "2a", -0.0321, 0.7713, 0.2386], ["H", "2a", 0.0282, 0.9649, 0.7744], ["H", "2a", 0.0896, 0.4644, 0.7731], ["H", "2a", 0.1142, 0.556, 0.9202], ["H", "2a", 0.2192, 0.5872, 0.102], ["H", "2a", 0.1802, 0.2254, 0.5235], ["H", "2a", 0.2028, 0.4601, 0.4116], ["H", "2a", 0.3738, 0.8111, 0.8385], ["H", "2a", 0.381, 0.8051, 0.1923], ["H", "2a", 0.419, 0.5091, 0.2367], ["N", "2a", 0.1117, 0.7684, 0.6229], ["N", "2a", 0.3288, 0.1367, 0.6665], ["N", "2a", 0.4979, 0.0936, 0.5255], ["S", "2a", 0.1763, 0.9048, 0.374], ["S", "2a", 0.4189, 0.0645, 0.2213], ["Cl", "2a", 0.4286, 0.238, 0.9658]], "relaxed_in": "r²SCAN+rVV10", "starting_structure": "a measured one from the Crystallography Open Database"}, "values": {"refractive_index_at_long_wavelengths": 1.87, "electronic_permittivity": 3.5, "refractive_index_at_589_nm": 1.94, "refractive_index_at_589_nm_by_polarisation": {"along b": 1.83, "at 25° from a": 1.93, "at 31° from c": 2.04}, "birefringence_at_long_wavelengths": 0.184, "birefringence_at_589_nm": 0.21, "abbe_number": 18, "onset_of_direct_absorption_at_1_per_μm_eV": 3.84, "onset_above_band_gap_eV": 0.01, "onset_of_direct_absorption_at_10_per_μm_eV": 3.85, "direct_absorption_at_589_nm_per_μm": 0, "efficiency_of_an_ideal_solar_cell_0.5_μm_thick_by_direct_absorption_percent": 0.2}, "ground_state": {"method": "r²SCAN+rVV10", "program": "dft", "energy_above_hull_meV_per_atom": 318, "magnetic_order": "none"}, "notes_on_the_results": {"notes": ["Every transition is moved up by 0.78 eV, which makes the least direct gap 3.84 eV, as in HSE06. That is also its band gap.", "The transition across r²SCAN+rVV10's least direct gap, at a point near k = (0.46, 0, 0.04), is weak: its Kane energy 2|p|²/m is 0.71 eV, as a mean over polarisations. Several states lie at each end, and the Kane energy is summed over those at one end. The first transition at that point whose mean Kane energy is 1 eV or more lies 1.46 eV higher. But absorption is strong just above that gap, so the transition across the least direct gap doesn't describe the edge.", "Some polarisation reaches 1 per μm at 3.84 eV, and at 4.14 eV all of them do, a spread of 0.30 eV. The first polarisation lies at 39° from a and the last at 41° from c, 83° apart.", "Up to 11 eV, the mean ε₂, smoothed by 0.1 eV, has peaks of 2.7 at 4.1 eV, 4.2 at 5.7 eV, 2.1 at 7.3 eV and 2.6 at 8.7 eV.", "The remaining notes are on the crystal's structure and ground state.", "Its volume ends 6% smaller than in the measured structure from which it began. The calculation leaves out thermal and zero-point expansion."]}, "run_times": {"this_property": ["HSE06 single point with band energies (60 atoms, 8 k-points, bands at 7 k-points): 28 s on 32 vCPUs (Intel Xeon).", "r²SCAN+rVV10 single point with independent-particle optics (60 atoms, 30 k-points, 255 bands, k·p interpolation between the k-points): 35 s on 16 vCPUs (AMD EPYC).", "r²SCAN+rVV10 single point with independent-particle optics (60 atoms, 30 k-points, 1 k-point for the optics, 87 empty bands): 66 s on 16 vCPUs (Intel Xeon).", "Together these used 42 vCPU-minutes."]}}